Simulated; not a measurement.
{"formula": "Ca3Fe4Ga4", "space_group": "I-43m", "property": "relaxed structure and formation energy", "method": {"name": "r²SCAN", "program": "dft", "known_error": "On magnetic metals in our tests, it missed measured formation enthalpies by 0.08 eV per atom and volumes by 2% on average. Its competing phases and elements may have used any of our builds. Put on one zero, their energies agreed within 0.13 meV per atom in nine of ten, but about one magnetic run in fifty ended in another state."}, "notes": ["A learned potential took the relaxation's first steps, and DFT finished it. No distortion of lower symmetry was looked for, except any that an order of spins or orbitals brings, so the crystal may be unstable against one.", "The hull is built from a list of measured and predicted phases of these elements, in the same method. Most of those were relaxed by a learned potential and then loosely by DFT, which in a few left the potential's cell as it was.", "In our tests the cohesive energies of 22 transition metals missed by 0.4 eV per atom on average, and a compound carries its elements' errors in proportion.", "The states at the Fermi level are averaged over about 0.1 eV.", "Our list of phases has no other structure of this formula, so none was compared.", "r²SCAN puts the magnetic metals Cr, Fe and Co too low in energy beside many of their compounds, so one that has been made can seem unstable, most of all where that element is among its competing phases. In our tests, the formation energies of CoSb, Co₂P, Zr₂Co, HfCo₂, FeGe, FeSi and Cr₃Si lay about 0.1 to 0.2 eV per atom above measured ones, but those of Pt's alloys with Cr or Fe (CrPt₃, FePt, FePt₃ and Fe₃Pt) lay about as far below.", "r²SCAN can give a metal moments that are too large, or that the real one lacks, and can choose the wrong order."], "caution": "Some of these results are doubtful; see the notes after them.", "values": {"formation_energy_eV_per_atom": -0.223, "energy_above_hull_meV_per_atom": 137, "cohesive_energy_eV_per_atom": 3.52, "band_gap_eV": 0.0, "states_at_fermi_level_per_eV_per_atom": 0.64, "unenhanced_sommerfeld_coefficient_mJ_per_K2_per_mol_of_atoms": 1.5, "density_g_per_cm3": 4.8, "volume_Å3_per_atom": 19.58, "magnetic_order": "antiferromagnetic", "kind_of_order_is_decided_in_this_method": false, "net_moment_μB_per_formula_unit": 0.0, "dimensions_of_bonding": 3, "is_polar": false, "nearest_neighbours_Å": {"Fe–Fe": 2.41, "Fe–Ga": 2.42, "Ca–Ga": 3.12}, "neighbours": {"Ca": "8 Ga (4 at 3.12 and 4 at 3.53 Å), 4 Fe at 3.16 Å and 4 Ca at 3.78 Å", "Fe": "3 Fe at 2.41 Å, 4 Ga (1 at 2.42 and 3 at 2.56 Å) and 3 Ca at 3.16 Å", "Ga": "4 Fe (1 at 2.42 and 3 at 2.56 Å) and 6 Ca (3 at 3.12 and 3 at 3.53 Å)"}, "shortest_distances_of_other_pairs_Å": {"Ga–Ga": 3.91}, "lowest_mixture_of_other_formulas": [{"formula": "Ca3Ga5", "space_group": "Cmcm", "share_of_atoms": 0.364, "formation_energy_eV_per_atom": -0.588, "structure_is_from": "the Materials Project"}, {"formula": "Fe", "share_of_atoms": 0.364}, {"formula": "CaGa", "space_group": "Cmcm", "share_of_atoms": 0.273, "formation_energy_eV_per_atom": -0.534, "structure_is_from": "the Materials Project"}], "energy_above_that_mixture_meV_per_atom": 137}, "structure": {"cell": {"a": 7.552}, "sites": [["Ca", "6b", 0, 0.5, 0.5], ["Fe", "8c", 0.1128, 0.1128, 0.1128], ["Ga", "8c", 0.2981, 0.2981, 0.2981]], "relaxed_in": "r²SCAN", "before_relaxation": {"source": "a calculated one from the Open Quantum Materials Database", "space_group": "I-43m", "cell": {"a": 7.482}, "sites": [["Ca", "6b", 0, 0.5, 0.5], ["Fe", "8c", 0.1114, 0.1114, 0.1114], ["Ga", "8c", 0.298, 0.298, 0.298]]}}, "notes_on_the_results": {"notes": ["The formation energy is relative to fcc Ca, ferromagnetic bcc Fe and α-Ga.", "The relaxed crystal is itself among the listed phases, one built by analogy with a form of Ca₃Ni₄Ga₄.", "The magnetic order is undecided, since the lowest states are too close to rank with confidence."]}, "run_times": {"relaxation_and_ground_state": ["The learned potential PET-OMat, first guess at the structure, which DFT may not use (11 atoms): 8 s on 4 vCPUs (Intel Xeon).", "r²SCAN single point, 7 runs: from 10 s (11 atoms, 4×4×4 k-mesh, spin-polarised) to 52 s (11 atoms, 6×6×6 k-mesh, spin-polarised, light settings) on 4 vCPUs (Intel Xeon), summing to 2.6 min.", "r²SCAN single point, 6 runs (spin-polarised): from 7 s (11 atoms, 6×6×6 k-mesh, light settings) to 34 s (44 atoms, 4×4×4 k-mesh, light settings) on 16 vCPUs, summing to 2.1 min.", "r²SCAN relaxation, 3 runs (spin-polarised): from 13 s (11 atoms, 6×6×6 k-mesh, 5 steps) to 58 s (22 atoms, 5×5×5 k-mesh, 6 steps) on 16 vCPUs, summing to 96 s.", "r²SCAN single point with band energies (22 atoms, 256 k-points, bands at 36 k-points, spin-polarised): 40 s on 16 vCPUs (AMD EPYC).", "Together these used 81 vCPU-minutes."]}}